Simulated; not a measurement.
{"formula": "Ca3Cu7Ag2", "space_group": "R-3m", "property": "Bader charges", "method": {"name": "r²SCAN, with Bader's analysis of the density", "program": "our DFT code", "known_error": "In our tests on over 100 crystals, our DFT code's and VASP's mean charges of an element differed by 0.01 e in the median, and by about 0.3 e at most, in perchlorates, where our DFT code's match a calculation with all the electrons."}, "notes": ["Sites are numbered by element in the order of the structure's list, and are given only where an element's atoms differ by 0.05 e or more.", "A Bader charge is not an oxidation state: in a salt it's usually smaller, and in an alloy it also counts how the atoms share the space.", "Our own script averages the atoms' charges, and gives any maximum of the density on a bond between two like atoms of a non-metal or metalloid to those atoms.", "Electrons between the atoms, as in an electride, count as an atom's unless the density has a maximum there."], "values": {"mean_charges_e": {"Ca": 1.34, "Cu": -0.44, "Ag": -0.45}, "charges_of_unlike_sites_e": {"Ca1": 1.41, "Ca2": 1.31, "Cu1": -0.56, "Cu2": -0.43}, "mean_basin_volumes_Å3": {"Ca": 13.7, "Cu": 17.5, "Ag": 19.9}}, "structure": {"cell": {"a": 5.226, "c": 25.773}, "sites": [["Ca", "3a", 0, 0, 0], ["Ca", "6c", 0, 0, 0.1411], ["Cu", "3b", 0, 0, 0.5], ["Cu", "18h", 0.1651, 0.8349, 0.4191], ["Ag", "6c", 0, 0, 0.332]], "relaxed_in": "r²SCAN", "starting_structure": "a calculated one from the Alexandria database"}, "ground_state": {"method": "r²SCAN", "program": "our DFT code", "energy_above_hull_meV_per_atom": 67, "magnetic_order": "none"}, "run_times": {"this_property": ["Our DFT code, r²SCAN single point with Bader charges (12 atoms, 500 k-points): 62 s on 4 vCPUs (Intel Xeon)."]}}